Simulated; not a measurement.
{"formula": "K3LiCu2F9", "space_group": "P-3m1", "property": "band gap", "method": {"name": "HSE06, without phonons or spin–orbit coupling", "program": "dft", "known_error": "In our tests on 44 magnetic insulators of 3d metals, HSE06 missed the measured gap, mostly an edge of absorption, by 0.7 eV on average, and was usually too wide."}, "notes": ["Whether the gap is direct is judged in the zone of the magnetic cell, which is twice as large as the crystal's primitive cell and folds its bands.", "The remaining notes are on the crystal's structure and ground state.", "r²SCAN can choose the wrong magnetic order, or give one to a crystal that really has none."], "caution": "The crystal's structure or ground state is in some doubt; see the notes after the results.", "structure": {"cell": {"a": 5.599, "c": 6.879}, "sites": [["K", "1a", 0, 0, 0], ["K", "2d", "1/3", "2/3", 0.3467], ["Li", "1b", 0, 0, 0.5], ["Cu", "2d", "1/3", "2/3", 0.8323], ["F", "3e", 0.5, 0, 0], ["F", "6i", 0.17, 0.83, 0.6762]], "relaxed_in": "r²SCAN", "starting_structure": "a calculated one from the Alexandria database"}, "values": {"band_gap_eV": 1.03, "gap_type": "indirect", "least_direct_gap_eV": 1.11}, "ground_state": {"method": "r²SCAN", "program": "dft", "energy_above_hull_meV_per_atom": 14, "band_gap_eV": 0.61, "magnetic_order": "antiferromagnetic"}, "notes_on_the_results": {"notes": ["The remaining notes are on the crystal's structure and ground state.", "In its magnetic order, a distortion strains the crystal by up to 1.5% and shifts atoms by up to 0.06 Å, which is averaged out in the structure that is given."]}, "run_times": {"this_property": ["HSE06 single point with band energies (30 atoms, 18 k-points, bands at 7 k-points, spin-polarised): 85 s on 16 vCPUs (Intel Xeon).", "PBEsol+U single point (30 atoms, 8 k-points, spin-polarised): 13 s on 4 vCPUs (Intel Xeon).", "HSE06 single point (30 atoms, 18 k-points, spin-polarised): 35 s on 16 vCPUs (Intel Xeon).", "Together these used 33 vCPU-minutes."]}}